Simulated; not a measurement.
{"step": "MoNCl4* → MoCl4* + N*", "face": "β-Mo₂N(001)", "about": "Part of a network of reactions for the thermal atomic layer deposition of Mo2N on itself. The slab was cut from the crystal at rev-vdW-DF2's lattice (a = 4.244, c = 7.987 Å), and is 10.3 Å thick, with its lowest 67% of atoms held and Mo and N outermost. In rev-vdW-DF2 it had the lowest surface energy of 12 endings with the film's own formula, of 8 low-index faces that aren't polar, each in its smallest cell. In rev-vdW-DF2's tests of this slab with Cl, CO and an adatom, a finer k-mesh than the energies' moved an energy of adsorption by up to 0.03 eV (1.3%), a wider cell (where the site was the same) by 0.01 eV (0.4%), and more held layers by 0.01 eV (0.6%), where the percentages are of those energies' mean size. In rev-vdW-DF2 3.5% of the bulk crystal's phonon modes are imaginary, down to 125i cm⁻¹, so it may distort, though this slab didn't. By that functional's static energies this ending would take up more N wherever the film is stable, so a lone fragment here binds to a face that would probably be partly covered. Vibrations are taken on a rigid slab, so by the reduced mass the stretch of a bond to one of its N, other than H's, can be a quarter or more too low. The film is taken to be this form of the crystal, though it may grow in another, or be amorphous.", "method": "Plane-wave PAW DFT in our DFT code. rev-vdW-DF2 made the structures and vibrations, from starts that learned potentials proposed, and r²SCAN+rVV10, optB88-vdW and RPBE are single points on those structures. optB88-vdW is close kin to rev-vdW-DF2, so their agreement shows little, and RPBE has no dispersion, so it binds large fragments too weakly. A star marks what is adsorbed. Each fragment is alone in its cell on a clean face, where a film that grows is crowded and rough. Energies are electronic, with no zero-point energy unless they say so. The slab is Mo72N36, with its lowest 72 atoms held, in a cell of 1.08 nm² by 25 Å, with a dipole correction. Its k-mesh is 2×2 shifted for structures and 3×3 shifted for energies, which are extrapolated from a Gaussian smearing of 0.2 eV. Each energy had a search for lower electronic states. rev-vdW-DF2's also tested for a magnet, and the other methods have spin only where it found one. Wavenumbers are with the slab held still, so by the reduced mass the stretch of a bond to one of its atoms is too low, by up to about half where that atom is much the lighter. Reactants and products are each at their lowest found, and apart, from runs that aren't among those timed here. For a metal complex that any cycle doses, a whole silane, H2, O2, O3 and N2O, that is only among the forms in which it lands from the gas. Atoms count as bonded within 1.22 times the sum of their covalent radii plus 0.1 Å, and hollows of different stacking aren't told apart.", "search": "The learned potential PET-MAD began 18 scans and 40 guesses with the bonds half made, and refined the lowest, which it also tried at 24 other places. Another learned potential climbed from 32 copies of the lowest tops. DFT tried 1 of the lowest paths, and a lower one may exist. Moves between sites and conformers are taken to be faster than the step. One calculator jumped between all these structures, which is the likely cause of any warning on its trajectory's energy.", "known_errors": ["Against 15 barriers of small molecules on Ru, Rh, Ir and NiAl, derived from measurements (three are those of functionals that match molecular beams, one of them RPBE), the mean absolute error was 0.41 eV (46% of the mean size) in rev-vdW-DF2, 0.50 (55%) in r²SCAN+rVV10, 0.35 (39%) in optB88-vdW and 0.16 (18%) in RPBE. On average rev-vdW-DF2 put the 7 from the gas 0.56 eV (77%) too low, the 5 splittings on the surface 0.29 eV (31%) too low and the 3 recombinations 0.28 eV (22%) too high. In rev-vdW-DF2, 29 differences between them of over 0.2 eV (0.87 on average) were 58% off, and 86% had the right sign. So rev-vdW-DF2 missed our pass mark (0.2 eV and 25%, with differences under 50% off and 85% right in sign). RPBE met it. Trends between faces are barely tested. No measured case had a halogen, a precursor or a large ligand, or was on Mo or a silicide.", "In all 26 whole reactions that were checked against tabulated enthalpies (of metal halides, carbonyls and RuO₄), all four methods put the way from the gaseous precursor to the film too far uphill, by a mean 1.6 to 1.9 eV a molecule (47% to 57% of the mean size). Their spread doesn't show this error, and how it's shared among the steps is unknown.", "A random 162 steps were searched again on PET-MAD alone, about three times as hard and from another seed. In rev-vdW-DF2 its top was over 0.1 eV lower (about 14% of a typical barrier) in 24, and that much higher in 11. Only 10 of the lower ones were converged saddles that lead to the products, and those were at most 0.5 eV lower.", "As a test of the program alone, VASP made r²SCAN+rVV10 single points on the same structures for 1099 steps of smaller fragments without spin. Its barriers differed from our DFT code's by a mean 0.004 eV (0.6% of their mean size), and by at most 0.03."], "outcome": "The top is a saddle that was converged on DFT's forces, with a negative curvature along its mode. DFT relaxations from its two sides gave the structures before and after it. Those could stop at 0.05 eV/Å, so either may be a shelf and no true minimum. The Mo–N distance is already 2.84 Å in the minimum before this saddle, which is past what counts as a bond. DFT also followed that first stretch, and its top lies 0.03 eV lower in rev-vdW-DF2.", "top_above_the_reactants_eV": {"rev-vdW-DF2": 1.54, "r²SCAN+rVV10": 1.3, "optB88-vdW": 1.42, "RPBE": 1.94, "range": "0.64 eV, 41% of their mean size (0.24 eV without RPBE)"}, "reaction_energy_eV": {"rev-vdW-DF2": -0.88, "r²SCAN+rVV10": -1.21, "optB88-vdW": -0.96, "RPBE": -0.52, "range": "0.69 eV, 77% of their mean size (0.33 eV without RPBE)", "signs": "agree"}, "rates": {"about": "By transition-state theory, at kT/h over the highest in free energy of the top and the two sides, with no tunnelling, diffusion or count of equivalent paths. Where two fragments meet, a constant is per site, and is to be multiplied by both coverages. The adsorbate's atoms vibrate harmonically on a rigid slab, with imaginary modes and those under 50 cm⁻¹ raised to that, which understates the entropy of what is loosely bound.", "°C": [200, 300, 400], "forward": {"rev-vdW-DF2_zero_point_change_to_the_top_eV": -0.02, "rev-vdW-DF2_prefactor_over_the_top_at_300_°C_per_s": "2.7e+12", "log10_rate_constant_per_s": {"rev-vdW-DF2": [-3.8, -0.9, 1.1], "r²SCAN+rVV10": [-1.2, 1.2, 2.9], "optB88-vdW": [-2.4, 0.2, 2.0], "RPBE": [-8.0, -4.4, -1.9], "range": [6.8, 5.6, 4.8], "range_without_RPBE": [2.6, 2.1, 1.8]}}, "backward": {"rev-vdW-DF2_zero_point_change_to_the_top_eV": 0.01, "rev-vdW-DF2_prefactor_over_the_top_at_300_°C_per_s": "4.9e+12", "log10_rate_constant_per_s": {"rev-vdW-DF2": [-13.2, -8.7, -5.5], "r²SCAN+rVV10": [-14.1, -9.4, -6.2], "optB88-vdW": [-12.7, -8.3, -5.2], "RPBE": [-13.6, -9.0, -5.8], "range": [1.4, 1.1, 1.0], "range_without_RPBE": [1.4, 1.1, 1.0]}}}, "in_rev-vdW-DF2": {"apart": {"MoNCl4*": "Mo to 4 Mo; Cl to 1 Mo (×3); N to 1 Mo", "MoCl4*": "Mo to 1 Mo; Cl to 1 Mo (×4)", "N*": "N to 4 Mo"}, "along_the_path": {"before": {"eV_against_the_top_on_the_structures_mesh": -0.04, "parting_Mo1–N6_Å": 2.84, "bonded": "Mo to 2 Mo; Cl to 1 Mo (×4); N to 5 Mo"}, "top": {"eV_against_the_top_on_the_structures_mesh": 0.0, "parting_Mo1–N6_Å": 2.9, "bonded": "Mo to 2 Mo; Cl to 1 Mo (×3); N to 5 Mo"}, "after": {"eV_against_the_top_on_the_structures_mesh": -1.89, "parting_Mo1–N6_Å": 3.21, "bonded": "Mo to 1 Mo; Cl to 1 Mo (×4); N to 5 Mo"}}, "at_the_top": {"bonds_to_the_slab_Å": {"Mo1–Mo(s)": [2.22, 3.31], "Cl2–Mo(s)": [2.57], "Cl3–Mo(s)": [2.6], "Cl5–Mo(s)": [2.59], "N6–Mo(s)": [1.98, 2.05, 2.06, 2.06, 2.4]}, "own_bonds_Å": {"Mo1–Cl2": 2.51, "Mo1–Cl3": 2.56, "Mo1–Cl4": 2.41, "Mo1–Cl5": 2.66}, "bader_charge_e": -2.57, "bader_charges_e": {"Mo1": 1.07, "Cl2": -0.58, "Cl3": -0.6, "Cl4": -0.59, "Cl5": -0.57, "N6": -1.3}, "work_function_eV": {"clean": 4.15, "with_it": 4.96}, "d_band_centre_of_the_bonded_atoms_when_clean_eV": -0.33, "moment_of_the_cell_μB": 0.75, "largest_move_of_a_slab_atom_Å": 0.4, "wavenumbers_cm-1": "55i 51 70 89 115 144 155 159 169 185 202 218 226 247 289 352 554 645", "structure_Å": "Mo1 0.00 0.00 2.15; Cl2 -1.20 2.20 2.11; Cl3 -2.37 -0.96 2.25; Cl4 1.81 -1.51 2.67; Cl5 2.05 1.69 2.30; N6 1.49 0.56 -0.27; Mo(s) -0.16 -0.62 0.03; Mo(s) -0.19 2.27 -0.25; Mo(s) -3.21 -0.81 -0.21; Mo(s) 2.73 2.20 -0.15; Mo(s) 1.29 0.96 -2.20; Mo(s) 2.95 -0.89 -0.12"}}, "doubts": ["Some of these results are doubtful; see the notes after them."], "notes_on_the_results": {"doubts": ["MoCl4* has a moment in r²SCAN+rVV10 that differs from rev-vdW-DF2's by over 2 μB, so that energy may include the slab's own magnetism.", "The top has a moment in r²SCAN+rVV10 that differs from rev-vdW-DF2's by over 2 μB, so that energy may include the slab's own magnetism.", "The top had the program's warning on its electronic state: density in vacuum."]}, "run_times": ["a search for a fragment's poses with the learned potential PET-MAD (114 atoms): 1,038 s on 16 vCPUs (AMD EPYC).", "a search for a step's saddles with the learned potential PET-MAD (114 atoms): 1,867 s on 16 vCPUs (AMD EPYC).", "rev-vdW-DF2 search for a saddle and its ends in our DFT code, with the learned potential PET-MAD choosing the steps, 2 runs (114 atoms): 2,229 to 5,826 s each on 16 vCPUs (Intel Xeon).", "rev-vdW-DF2 relaxation of a slab in our DFT code (108 atoms): 56 s on 16 vCPUs (AMD EPYC).", "rev-vdW-DF2 single point on a slab in our DFT code, with a search for lower electronic states, 2 runs (108 atoms): 35 to 473 s each on 16 vCPUs (AMD EPYC, Intel Xeon).", "r²SCAN+rVV10 single point on a slab in our DFT code, with a search for lower electronic states (108 atoms): 332 s on 16 vCPUs (Intel Xeon).", "optB88-vdW single point on a slab in our DFT code, with a search for lower electronic states (108 atoms): 247 s on 16 vCPUs (Intel Xeon).", "RPBE single point on a slab in our DFT code, with a search for lower electronic states (108 atoms): 180 s on 16 vCPUs (Intel Xeon).", "searches for saddles and their ends with a learned potential, and not DFT (114 atoms): 15 s on one shared H100.", "rev-vdW-DF2 single point on a slab in our DFT code, with a search for lower electronic states (114 atoms): 250 s on 32 vCPUs (AMD EPYC).", "r²SCAN+rVV10 single point on a slab in our DFT code, with a search for lower electronic states (114 atoms): 456 s on 32 vCPUs (AMD EPYC).", "optB88-vdW single point on a slab in our DFT code, with a search for lower electronic states (114 atoms): 287 s on 32 vCPUs (AMD EPYC).", "RPBE single point on a slab in our DFT code, with a search for lower electronic states (114 atoms): 645 s on 32 vCPUs (Intel Xeon).", "rev-vdW-DF2 force constants of an adsorbate by finite differences in our DFT code (114 atoms): 2,090 s on 16 vCPUs (Intel Xeon)."]}